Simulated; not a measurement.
{"formula": "BiFeSc2O6", "space_group": "R3", "property": "refractive index and optical absorption", "method": {"name": "r²SCAN+U by independent particles, moved to HSE06's gap, without excitons, local fields, phonons or spin–orbit coupling", "program": "dft", "known_error": "We have no test on magnets, and in our tests on 54 other crystals with direct gaps over 1.2 eV, it missed the refractive index measured below the gap by 3% on average."}, "notes": ["In a magnet one shift for all transitions is crude, and those within an ion's own shell, which colour many such crystals, are missing. If p, d or f levels of Bi form a band edge, spin–orbit coupling mixes them, which can brighten a weak or forbidden transition, though not one that parity forbids, and can shrink the spread between polarisations.", "Spin–orbit coupling, which is left out, narrows the band gap by an estimated 0.13 eV, and may move the onsets by as much.", "The onsets share the error of HSE06's gap. In our tests on 44 magnetic insulators of 3d metals, HSE06 missed the measured gap, mostly an edge of absorption, by 0.7 eV on average, and was usually too wide.", "The remaining notes are on the crystal's structure and ground state.", "In our tests on oxides, the gap in r²SCAN with a U missed measured ones by 0.5 eV on average, and was about as often too wide as too narrow.", "With spin–orbit coupling a gap in r²SCAN+U is usually too narrow, so it needn't be nearer the real one than the gap without.", "r²SCAN+U can choose the wrong magnetic order, or give one to a crystal that really has none."], "caution": "Some of these results are doubtful; see the notes after them.", "values": {"refractive_index_at_long_wavelengths": 2.29, "electronic_permittivity": 5.24, "refractive_index_at_589_nm": 2.4, "refractive_index_at_589_nm_by_polarisation": {"across c": 2.41, "along c": 2.38}, "birefringence_at_long_wavelengths": 0.046, "birefringence_at_589_nm": 0.037, "abbe_number": 13, "onset_of_direct_absorption_at_1_per_μm_eV": 3.01, "onset_above_band_gap_eV": 0.05, "onset_of_direct_absorption_at_10_per_μm_eV": 3.16, "direct_absorption_at_589_nm_per_μm": 0, "efficiency_of_an_ideal_solar_cell_0.5_μm_thick_by_direct_absorption_percent": 4.5}, "structure": {"cell": {"a": 5.441, "c": 14.406}, "sites": [["Bi", "3a", 0, 0, 0], ["Fe", "3a", 0, 0, 0.4822], ["Sc", "3a", 0, 0, 0.2728], ["Sc", "3a", 0, 0, 0.7813], ["O", "9b", 0.017, 0.6686, 0.5416], ["O", "9b", 0.0312, 0.4156, 0.0475]], "relaxed_in": "r²SCAN+U (U = 2.5 eV on Fe)", "starting_structure": "a calculated one from the Alexandria database"}, "ground_state": {"method": "r²SCAN+U", "program": "dft", "energy_above_hull_meV_per_atom": 98, "magnetic_order": "antiferromagnetic"}, "notes_on_the_results": {"notes": ["Every transition is moved up by 0.79 eV, which makes the least direct gap 2.98 eV, as in HSE06. The band gap in HSE06 is 2.95 eV, and without phonons nothing is absorbed between the two.", "The transition across r²SCAN+U's least direct gap is weak: its Kane energy 2|p|²/m is 0.13 eV, as a mean over polarisations (0.20 across c and 0.00 along c). The first transition at that point whose mean Kane energy is 1 eV or more lies 2.90 eV higher.", "Some polarisation reaches 1 per μm at 2.98 eV, and at 3.08 eV all of them do, a spread of 0.10 eV. By axis, it is first reached at 2.99 eV across c and 3.05 eV along c.", "Up to 10 eV, the mean ε₂, smoothed by 0.1 eV, has peaks of 2.7 at 3.4 eV, 1.3 at 4.0 eV, 5.1 at 5.2 eV and 9.8 at 6.9 eV.", "Sunlight (AM1.5G) offers 2.1 mA/cm² above the band gap of 2.95 eV, of which a film 500 nm thick on a mirror, with no reflection at its front, absorbs 1.8. With only the radiative loss of a perfect absorber with that gap, a film's efficiency would be 4.5%.", "The order of its spins splits polarisations that the given structure makes alike, so the spread of the onsets is unsure, and the birefringence may owe something to that order."]}, "run_times": {"this_property": ["HSE06 single point with band energies (20 atoms, 32 k-points, bands at 2 k-points, spin-polarised): 76 s on 16 vCPUs (AMD EPYC).", "r²SCAN+U single point with independent-particle optics (20 atoms, 200 k-points, 175 bands, k·p interpolation between the k-points, spin-polarised): 3.7 min on 16 vCPUs (AMD EPYC).", "r²SCAN+U single point with independent-particle optics (20 atoms, 200 k-points, 1 k-point for the optics, 58 empty bands, spin-polarised): 79 s on 16 vCPUs (AMD EPYC).", "Together these used 1.7 vCPU-hours."]}}